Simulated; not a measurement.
{"formula": "Sr5PtAg", "space_group": "P2_1/m", "property": "electric field gradients and quadrupole couplings", "method": {"name": "r²SCAN", "program": "dft", "known_error": "These runs use's own PAW data, which differ from the ground state's."}, "notes": ["The gradients are for atoms at rest. Vzz is the tensor's principal value of largest size. A coupling is the size of eQVzz/h, for the isotope's tabulated quadrupole moment Q (Stone, IAEA, INDC(NDS)-0833, 2021). A site's number counts its element's sites in the structure's order.", "Spin–orbit coupling is left out, which can move the gradients at and beside Pt. In our tests it moved some heavy elements' by next to nothing, and Bi's in Bi₂Se₃ by over half.", "We haven't compared a gradient at Pt with measurement, so the known error doesn't cover it."], "caution": "Some of these results are doubtful; see the notes after them.", "values": {"sites": {"Sr1": {"Vzz_1e21_V_per_m2": -1.56, "asymmetry": 0.41, "isotope": "87Sr", "quadrupole_coupling_size_MHz": 11.5, "highest_NQR_line_MHz": 1.89}, "Sr2": {"Vzz_1e21_V_per_m2": 5.23, "asymmetry": 0.27, "isotope": "87Sr", "quadrupole_coupling_size_MHz": 38.5, "highest_NQR_line_MHz": 6.38}, "Sr3": {"Vzz_1e21_V_per_m2": -2.18, "asymmetry": 0.65, "isotope": "87Sr", "quadrupole_coupling_size_MHz": 16.1, "highest_NQR_line_MHz": 2.59}, "Sr4": {"Vzz_1e21_V_per_m2": 4.11, "asymmetry": 0.34, "isotope": "87Sr", "quadrupole_coupling_size_MHz": 30.3, "highest_NQR_line_MHz": 5.01}, "Sr5": {"Vzz_1e21_V_per_m2": 2.37, "asymmetry": 0.12, "isotope": "87Sr", "quadrupole_coupling_size_MHz": 17.5, "highest_NQR_line_MHz": 2.91}, "Pt": {"Vzz_1e21_V_per_m2": 4.7, "asymmetry": 0.71, "Vzz_axis": "along b"}, "Ag": {"Vzz_1e21_V_per_m2": -3.11, "asymmetry": 0.09}}}, "structure": {"cell": {"a": 8.666, "b": 4.599, "c": 14.067, "beta": 92.23}, "sites": [["Sr", "2e", 0.0665, 0.25, 0.1617], ["Sr", "2e", 0.3469, 0.25, 0.7823], ["Sr", "2e", 0.3613, 0.25, 0.3678], ["Sr", "2e", 0.6669, 0.25, 0.98], ["Sr", "2e", 0.8545, 0.25, 0.428], ["Pt", "2e", 0.439, 0.25, 0.1503], ["Ag", "2e", 0.9358, 0.25, 0.666]], "relaxed_in": "r²SCAN", "starting_structure": "a calculated one from the Alexandria database"}, "ground_state": {"method": "r²SCAN", "program": "dft", "energy_above_hull_meV_per_atom": 59, "magnetic_order": "none"}, "notes_on_the_results": {"notes": ["At Pt, a coarser mesh of k-points changes the gradient by 6%.", "By Löwdin's projections in the DFT code, Pt's d orbitals hold 9.21 electrons, and dxy + dx²−y² − (dxz + dyz)/2 − dz² is −0.01, with z along the axis of Vzz. These counts move charge from anions to cations, so they compare only between sites with like neighbours, and to about 0.03 electron. A positive imbalance makes Vzz more positive, but uneven p orbitals, which aren't counted, often outweigh it.", "The gradient at Pt is what is left of large parts that cancel.", "At Sr1, Sr2, Sr3, Sr4, Sr5 and Ag, a coarser mesh of k-points may change the gradient by up to a quarter, or by 0.04 × 10²¹ V/m² where it is small."]}, "run_times": {"this_property": ["r²SCAN single point with electric field gradients (14 atoms, 336 k-points): 1.8 min on 16 vCPUs (Intel Xeon).", "r²SCAN single point with electric field gradients on a coarser k-mesh as a check (14 atoms, 162 k-points): 1.7 min on 4 vCPUs (Intel Xeon).", "r²SCAN single point (14 atoms, 162 k-points): 32 s on 16 vCPUs (Intel Xeon).", "Together these used 43 vCPU-minutes."]}}